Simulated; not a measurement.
{"formula": "C11H18EuI2N4O3", "space_group": "P-1", "property": "band gap", "method": {"name": "HSE06, without phonons or spin–orbit coupling, but for the values that name the coupling", "program": "our DFT code", "known_error": "In our tests on three rock-salt chalcogenides of divalent europium, HSE06's gap was 1 to 1.5 eV narrower than the measured one, and we have no test on its other compounds."}, "notes": ["With divalent europium this gap depends on the code: VASP's is usually about 0.3 eV narrower than our DFT code's.", "That is with the moments along c, and is only an estimate, since a magnet's band edges may be other states in the two methods.", "Coordinates of k are in the reciprocal axes of the conventional cell.", "The remaining notes are on the crystal's structure and ground state.", "r²SCAN can make the volume of a compound of divalent Eu 5% too small.", "r²SCAN puts europium's filled 4f states too high, so the real gap may be much wider than r²SCAN's.", "r²SCAN+rVV10 can choose the wrong magnetic order, or give one to a crystal that really has none."], "caution": "The crystal's structure or ground state is in some doubt; see the notes after the results.", "structure": {"cell": {"a": 8.471, "b": 9.187, "c": 11.452, "alpha": 92.42, "beta": 94.61, "gamma": 95.23}, "sites": [["N", "2i", 0.0217, 0.058, 0.3532], ["N", "2i", 0.0674, 0.8774, 0.1086], ["N", "2i", 0.1382, 0.1583, 0.5395], ["N", "2i", 0.1572, 0.9318, 0.9216], ["H", "2i", 0.0062, 0.6278, 0.3468], ["H", "2i", 0.0521, 0.4711, 0.1926], ["H", "2i", 0.0861, 0.166, 0.2068], ["H", "2i", 0.1151, 0.6039, 0.7358], ["H", "2i", 0.1434, 0.5073, 0.8673], ["H", "2i", 0.1847, 0.7299, 0.2052], ["H", "2i", 0.2613, 0.3638, 0.3228], ["H", "2i", 0.2868, 0.3495, 0.5419], ["H", "2i", 0.318, 0.8914, 0.6257], ["H", "2i", 0.339, 0.819, 0.8655], ["H", "2i", 0.3664, 0.6772, 0.0465], ["H", "2i", 0.4164, 0.4629, 0.8304], ["H", "2i", 0.3965, 0.5425, 0.2265], ["H", "2i", 0.4374, 0.5021, 0.6802], ["H", "2i", 0.4098, 0.0046, 0.3527], ["H", "2i", 0.4413, 0.9853, 0.201], ["H", "2i", 0.4552, 0.1625, 0.2707], ["H", "2i", 0.5019, 0.2552, 0.6626], ["Eu", "2i", 0.1797, 0.1376, 0.768], ["C", "2i", 0.0433, 0.0584, 0.471], ["C", "2i", 0.0606, 0.9486, 0.0082], ["C", "2i", 0.0689, 0.5131, 0.7859], ["C", "2i", 0.1008, 0.1665, 0.3018], ["C", "2i", 0.1778, 0.7835, 0.1224], ["C", "2i", 0.1988, 0.2759, 0.3655], ["C", "2i", 0.2137, 0.2671, 0.4862], ["C", "2i", 0.2631, 0.8337, 0.9361], ["C", "2i", 0.2785, 0.755, 0.0364], ["C", "2i", 0.4754, 0.4355, 0.7526], ["C", "2i", 0.478, 0.0489, 0.2828], ["O", "2i", 0.0732, 0.377, 0.7204], ["O", "2i", 0.3553, 0.9619, 0.6913], ["O", "2i", 0.4345, 0.2824, 0.7237], ["I", "2i", 0.2726, 0.6942, 0.4748], ["I", "2i", 0.2967, 0.2975, 0.0277]], "relaxed_in": "r²SCAN+rVV10", "starting_structure": "a measured one from the Crystallography Open Database"}, "values": {"band_gap_eV": 0.61, "gap_type": "direct", "valence_top_at": "zone-boundary point k = (0.5, −0.5, 0)", "conduction_bottom_at": "zone-boundary point k = (0.5, −0.5, 0)", "least_direct_gap_eV": 0.61, "band_gap_with_spin_orbit_eV": 0.61}, "ground_state": {"method": "r²SCAN+rVV10", "program": "our DFT code", "energy_above_hull_meV_per_atom": 198, "band_gap_eV": 0.09, "band_gap_with_spin_orbit_eV": 0.08, "magnetic_order": "ferromagnetic", "kind_of_order_is_decided_in_this_method": false}, "notes_on_the_results": {"notes": ["Both edges belong to the majority spin.", "The valence bands are as high at the zone-boundary point k = (0.5, 0, 0), to within 0.01 eV.", "Spin–orbit coupling doesn't change the gap in r²SCAN+rVV10 on this structure, and so is taken not to change HSE06's.", "The coupling changes the ground state's gap by at most a third, and on average narrows its direct gaps by under a third of the least one, so the bands are taken not to be inverted by it.", "The remaining notes are on the crystal's structure and ground state.", "Its volume ends 5% smaller than in the measured structure from which it began. The calculation leaves out thermal and zero-point expansion.", "The magnetic order is undecided, since the lowest states are too close to rank with confidence.", "The ground state's band edges weren't searched for again with spin–orbit coupling, so its gap with that may be too wide."]}, "run_times": {"this_property": ["Our DFT code, HSE06 single point with band energies, 3 runs (78 atoms, 8 k-points, spin-polarised): from 79 s (bands at 4 k-points) to 4.9 min (bands at 7 k-points) on 32 vCPUs, summing to 7.8 min.", "Our DFT code, PBEsol+U single point, 2 runs (78 atoms, 4 k-points, spin-polarised): 10 s each on 16 vCPUs (AMD EPYC).", "Our DFT code, PBEsol+U search for the lowest filling of the orbitals (78 atoms, 4 k-points, spin-polarised, light settings): 75 s on 16 vCPUs (AMD EPYC).", "Together these used 4.6 vCPU-hours."]}}